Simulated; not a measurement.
{"formula": "NiS2", "space_group": "Pa-3", "property": "a magnetic insulator's quasiparticle gap, and each spin's band edges", "method": {"name": "spin-polarised G₀W₀, starting from the crystal as relaxed in r²SCAN", "program": "VASP 6.6.1; our DFT code", "settings": {"start": "HSE06"}, "as_run": ["G₀W₀ from HSE06, by VASP, on its structure and magnetic order from r²SCAN, with the screening's full dependence on frequency and without spin–orbit coupling or phonons.", "The shifts are those of like states in self-consistent r²SCAN+U, at the edges' k-points and others near them in energy. That run has a U of 4 eV, starts from the collinear filling of the d orbitals, and tries no other."], "by_quantity": ["band gap, least direct gap: G₀W₀ from HSE06", "band gap: G₀W₀ from HSE06 with spin–orbit coupling"], "spin_orbit_shift_from": {"band gap": "r²SCAN+U"}, "in_general": "One step of many-body perturbation theory corrects each spin's band edges, in the ground state's magnetic order. Multiplets and phonons are left out, as is spin–orbit coupling unless named. Against 15 magnets' measured, mostly optical gaps, G₀W₀ from r²SCAN missed by 0.35 eV on average. From HSE06 it was near for Mn²⁺, and otherwise 0.8–1.8 eV too wide. In one more, nearly gapless in r²SCAN, both were far too narrow. VASP calculates every self-energy. Our own scripts extrapolate its results in mesh and basis, carry the basis's effect from state to state by a fit, interpolate between k-points, and add spin–orbit shifts from r²SCAN+U, or else PBEsol+U.", "caveats": ["In tests on several magnets, a second GW code with other pseudopotentials gave gaps up to 0.6 eV wider or narrower, which the stated numerical error doesn't cover."]}, "caution": "Some of these results are doubtful; see the notes after them.", "structure": {"cell": {"a": 5.695}, "sites": [["Ni", "4a", 0, 0, 0], ["S", "8c", 0.3953, 0.3953, 0.3953]], "relaxed_in": "r²SCAN", "starting_structure": "a measured one from the Crystallography Open Database"}, "values": {"band_gap_by_G₀W₀_from_HSE06_in_eV": 2.3, "least_direct_gap_within_one_spin_by_G₀W₀_from_HSE06_in_eV": 2.42, "splitting_of_the_conduction_edge_between_the_spins_by_G₀W₀_from_HSE06_in_eV": 0, "splitting_of_the_valence_edge_between_the_spins_by_G₀W₀_from_HSE06_in_eV": 0, "edges_in_opposite_spins_by_G₀W₀_from_HSE06": false, "band_gap_of_the_HSE06_run_from_which_G₀W₀_starts_in_eV": 2.27, "margin_from_the_conduction_edge_up_to_the_lowest_empty_d_level_by_G₀W₀_from_HSE06_in_eV": 0, "band_gap_by_G₀W₀_from_HSE06_with_spin–orbit_coupling_in_eV": 2.3, "splitting_of_the_conduction_edge_between_the_spins_by_G₀W₀_from_HSE06_with_spin–orbit_coupling_in_eV": 0, "margin_from_the_conduction_edge_up_to_the_lowest_empty_d_level_by_G₀W₀_from_HSE06_with_spin–orbit_coupling_in_eV": 0}, "notes_on_the_results": {"notes": ["G₀W₀ from HSE06, by VASP, on its structure and magnetic order from r²SCAN, with the screening's full dependence on frequency and without spin–orbit coupling or phonons.", "Band gap by G₀W₀: 2.30 eV, indirect. The least direct gap is 2.42 eV. That is in the zone of the magnetic cell, which is twice as large as the crystal's primitive cell and folds its bands.", "By their charge within the atoms' spheres, the states at the top are 49% S p and 19% Ni d, and those at the bottom 80% Ni d. In these runs HSE06's own gap is 2.27 eV. The electrons' permittivity ε∞, in the RPA on HSE06's orbitals, is 7.0 on the finest mesh. The quasiparticles' weights Z are 0.77 at the top and 0.69 at the bottom.", "Convergence: meshes of 1, 8 and 16 k-points, with the screening and the empty bands cut off at 100 eV, put the two edge states 2.99 eV apart. Extrapolating the mesh changes that by 0.00 eV, and extrapolating the basis by −0.69 eV. These steps are numerical, and only their sum is G₀W₀'s gap. The basis's effect was found by G₀W₀ from r²SCAN+U on a coarse mesh, in the chemical cell with parallel spins, with cutoffs of up to 320 eV, and carried to these states by a fit on their orbitals. The gap's numerical error is about ±0.20 eV, mostly from the basis.", "With spin–orbit coupling and the spins along c, the gap is 2.30 eV. The shifts are those of like states in self-consistent r²SCAN+U, at the edges' k-points and others near them in energy. That run has a U of 4 eV, starts from the collinear filling of the d orbitals, and tries no other."], "on_the_method": {"caveats": ["Its least direct gap is in the zone of its magnetic cell, which is larger than the crystal's primitive cell and folds its bands, so an indirect gap can appear direct.", "The gap's numerical error is about ±0.20 eV, mostly from the basis."], "uncertainty_of_the_calculation": {"band gap": "0.2 eV"}}}, "run_times": {"this_calculation": ["Our DFT code, r²SCAN single point with band energies (24 atoms, 6×6×6 k-mesh, bands at 2 k-points, spin-polarised): 73 s on 16 vCPUs (AMD EPYC)."]}}